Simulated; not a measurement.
{"material": "W₅Si₃ on AlSb(110)", "family": "metallic compounds on III–V and II–VI semiconductors", "design": {"semiconductor": "AlSb", "face": "(110)", "contact": "W5Si3"}, "name": "W₅Si₃ on AlSb(110)", "semiconductor": "AlSb", "semiconductor_face": "(110)", "contact": "W5Si3", "contact_structure": "W₅Si₃ type", "contact_space_group": "I4/mcm", "spin": "none, so any magnetic order is left out", "terminating_element": null, "segregated_element": null, "method": "Periodic cells of alternating semiconductor and contact, each with two interfaces and its own orientation of the contact, which takes the strain. The learned potential PET-MAD chose each cell's endings and arrangement. Our DFT code then relaxed all but the semiconductor's middle in r²SCAN (PAW, 480 eV). A barrier joins r²SCAN's Fermi level to the bulk's HSE06 band edges through the electrostatic potential in that middle, with spin–orbit coupling in the valence edge. It and the interface energy are means of the cell's two interfaces. The interface energy is against the bulk semiconductor and the strained contact, whose strain energy is the learned potential's, at the chemical potentials given, which are in the middle of any range that is left free, and against the pure element for any added atoms. That with no reservoir has each cell at the potentials that favour it least, of those that the two crystals allow. A relaxation has settled once its forces are under 0.12 eV/Å and the next step promises under 0.03 eV, or once they are under 0.35 eV/Å and two steps have gained under 0.03 eV.", "check_against_measurements": {"summary": "This method failed its comparison with measurements on such contacts. Against 47 published barriers of cleanly laid contacts on III–V crystals, nearly all pure metals and two on an antimony-covered face, it was 0.30 eV off (root mean square), and 0.19 eV too low on average. The difference between two contacts on one crystal was 0.22 eV off, which is worse than the 0.17 eV of predicting none, though the difference between two semiconductors under one metal did beat that. These compounds, the ordered alloys and interface energies are unchecked. So these values are this method's, and aren't known to be a real contact's.", "properties": {}}, "notes": ["every interface is clean and at 0 K; the search lets the outer 3 to 4 Å of each crystal mix, which for a reactive metal can take up most or all of the contact, as that may be only 11 Å thick", "the search is short and can miss the lowest arrangement, and the barriers have no image lowering or band bending", "the k-mesh is shifted to leave out the zone's centre, so states at a band's very edge aren't sampled; a negative barrier means that the Fermi level lies in the band, and its size is rough", "VASP supplied the band edges' small steps from the k-mesh to the true extrema, and the spin–orbit shift"], "electron_barrier_eV": 0.78, "hole_barrier_eV": 0.8, "hse06_band_gap_eV": 1.57, "interface_energy_J_per_m2": 1.48, "interface_energy_with_no_reservoir_J_per_m2": 1.56, "values_are": "means over the cells", "cells_without_a_result": 0, "barrier_standard_error_eV": 0.1, "barrier_standard_error_is": "from the 0.14 eV by which such a contact's cells usually scatter", "chemical_potentials_against_the_elements_eV": {"Al": -0.27, "Sb": -0.27, "W": -0.13, "Si": -0.21}, "cells": [{"contact_face": "(101)", "contact_strains_percent": [5.7, -1.8], "area_angstrom2": 108.0, "formula": "Al57Sb56Si42W70", "electron_barrier_eV": 0.79, "hole_barrier_eV": 0.78, "interface_energy_J_per_m2": 1.34, "rough_electron_barriers_at_the_semiconductors_upper_and_lower_faces_from_the_field_in_its_middle_eV": [0.73, 0.84], "k_mesh": [4, 2, 1], "largest_force_eV_per_angstrom": 0.175, "relaxation_settled": true, "thickest_mixed_layer_angstrom": 0.0, "contact_atoms": 112, "contact_atoms_over_3.6_angstrom_from_the_semiconductors": 78, "structure_from_the_learned_potential": {"lattice_angstrom": [[4.37, 6.18, 0.0], [-13.11, 6.18, 0.0], [6.844, -2.017, 46.051]], "species": ["Si", "Si", "W", "W", "Si", "Si", "W", "W", "W", "W", "Si", "Si", "W", "W", "W", "W", "Si", "W", "W", "Si", "W", "W", "W", "Si", "Si", "Si", "W", "Si", "W", "W", "Al", "Sb", "Al", "Al", "Sb", "Sb", "Sb", "Al", "Al", "Sb", "Sb", "Sb", "Al", "Al", "Sb", "Al", "Al", "Sb", "Al", "Sb", "Al", "Sb", "Sb", "Al", "Sb", "Al", "Sb", "Al", "Sb", "Al", "Sb", "Al", "Al", "Al", "Al", "Al", "Sb", "Sb", "Sb", "Sb", "Al", "Al", "Al", "Al", "Sb", "Sb", "Sb", "Sb", "Al", "Al", "Al", "Al", "Sb", "Sb", "Sb", "Sb", "Al", "Al", "Al", "Al", "Sb", "Sb", "Sb", "Sb", "Al", "Al", "Al", "Al", "Sb", "Sb", "Sb", "Sb", "Al", "Al", "Al", "Al", "Sb", "Sb", "Sb", "Sb", "Al", "Al", "Sb", "Al", "Sb", "Sb", "Al", "Sb", "Sb", "Al", "Al", "Sb", "Sb", "Al", "Sb", "Al", "Al", "Al", "Sb", "Al", "Sb", "Sb", "Al", "Sb", "Sb", "Sb", "Sb", "Al", "Sb", "Al", "Al", "Al", "Al", "W", "W", "W", "W", "Si", "Si", "Si", "W", "Si", "W", "W", "W", "Si", "Si", "W", "W", "W", "W", "Si", "Si", "W", "W", "W", "W", "Si", "Si", "W", "W", "Si", "Si", "W", "W", "W", "W", "Si", "Si", "W", "W", "Si", "Si", "W", "W", "W", "W", "Si", "Si", "W", "W", "W", "W", "Si", "Si", "W", "W", "Si", "Si", "W", "W", "W", "W", "Si", "Si", "W", "W", "W", "W", "Si", "Si", "W", "W", "Si", "Si", "W", "W", "W", "W", "Si", "Si", "W", "W", "W", "W"], "cartesian_positions_angstrom": [[-3.942, 7.045, -19.12], [2.648, 3.962, -19.094], [1.538, 6.185, -18.991], [-5.008, 9.304, -18.953], [-6.981, 4.523, -18.819], [-0.426, 1.428, -18.825], [-8.092, 9.141, -18.734], [-1.536, 6.062, -18.727], [-4.356, 4.526, -18.67], [-10.896, 7.628, -18.643], [0.06, 8.171, -18.517], [-6.474, 11.283, -18.435], [0.319, 3.82, -18.086], [-6.262, 6.92, -18.014], [-2.294, 8.609, -17.416], [-8.824, 11.746, -17.363], [-2.025, 4.234, -17.021], [-8.571, 4.806, -16.903], [-2.039, 1.685, -16.909], [-8.547, 7.359, -16.861], [-10.118, 9.292, -16.584], [-3.583, 6.168, -16.577], [-6.907, 9.533, -16.514], [-5.978, 4.854, -16.495], [1.867, 5.331, -16.493], [-4.71, 8.396, -16.476], [-0.31, 6.479, -16.472], [0.581, 1.808, -16.457], [-4.236, 3.022, -16.119], [-10.771, 6.174, -16.081], [-1.983, 7.659, -14.818], [-8.503, 10.81, -14.562], [-2.033, 2.715, -14.403], [1.809, 3.046, -14.297], [-8.948, 4.987, -14.15], [-0.288, 4.805, -14.114], [-3.89, 4.895, -14.129], [-6.191, 9.144, -14.062], [-8.706, 12.27, -12.077], [-2.208, 7.838, -12.092], [-2.161, 1.426, -12.064], [-10.997, 7.802, -12.039], [-8.745, 6.371, -11.942], [-0.084, 6.228, -11.903], [-6.468, 7.696, -11.892], [-4.278, 6.179, -11.833], [-6.584, 3.183, -9.886], [-8.738, 10.758, -9.875], [-2.128, 2.999, -9.86], [-8.75, 4.729, -9.834], [2.133, 3.1, -9.814], [-0.028, 4.642, -9.779], [-4.309, 4.554, -9.768], [-6.508, 9.304, -9.768], [-2.197, 7.769, -7.705], [-8.738, 12.334, -7.67], [-10.936, 7.724, -7.649], [-4.343, 6.178, -7.632], [-2.177, 1.515, -7.645], [-0.028, 6.202, -7.62], [-6.53, 7.718, -7.63], [-8.737, 6.21, -7.615], [-6.555, 9.27, -5.463], [-6.555, 3.09, -5.463], [-10.925, 9.27, -5.463], [-2.185, 3.09, -5.463], [-8.74, 4.635, -5.463], [-4.37, 4.635, -5.463], [-8.74, 10.816, -5.463], [0.0, 4.635, -5.463], [-8.74, 6.18, -3.278], [-4.37, 6.18, -3.278], [0.0, 0.0, -3.278], [0.0, 6.18, -3.278], [-6.555, 7.725, -3.278], [-2.185, 7.725, -3.278], [-10.925, 7.725, -3.278], [-2.185, 1.545, -3.278], [-6.555, 9.27, -1.092], [-6.555, 3.09, -1.092], [-10.925, 9.27, -1.092], [-2.185, 3.09, -1.092], [-8.74, 4.635, -1.092], [-4.37, 4.635, -1.092], [-8.74, 10.816, -1.092], [0.0, 4.635, -1.092], [-8.74, 6.18, 1.092], [-4.37, 6.18, 1.092], [0.0, 0.0, 1.092], [0.0, 6.18, 1.092], [-6.555, 7.725, 1.092], [-2.185, 7.725, 1.092], [-10.925, 7.725, 1.092], [-2.185, 1.545, 1.092], [-6.555, 9.27, 3.278], [-6.555, 3.09, 3.278], [2.185, 3.09, 3.278], [-2.185, 3.09, 3.278], [-8.74, 4.635, 3.278], [-4.37, 4.635, 3.278], [-8.74, 10.816, 3.278], [0.0, 4.635, 3.278], [-8.74, 6.18, 5.463], [-4.37, 6.18, 5.463], [0.0, 0.0, 5.463], [0.0, 6.18, 5.463], [-6.555, 7.725, 5.463], [-2.185, 7.725, 5.463], [-10.925, 7.725, 5.463], [-2.185, 1.545, 5.463], [-2.223, 9.274, 7.61], [-2.162, 3.103, 7.616], [-4.393, 4.599, 7.626], [-10.887, 9.288, 7.628], [-8.775, 4.617, 7.646], [0.026, 4.636, 7.661], [-6.608, 9.273, 7.648], [-8.73, 10.877, 7.728], [-2.268, 7.648, 9.729], [-4.494, 6.182, 9.75], [0.002, 6.274, 9.771], [-2.125, 1.524, 9.773], [-10.861, 7.749, 9.824], [-8.764, 6.117, 9.843], [-6.651, 7.727, 9.863], [-13.027, 6.186, 9.999], [-2.183, 3.3, 11.714], [2.267, 3.384, 11.762], [-4.551, 4.561, 11.858], [-2.24, 9.059, 11.955], [0.043, 4.79, 11.972], [-8.771, 4.457, 11.995], [-6.651, 9.236, 12.066], [-8.644, 11.016, 12.378], [-2.565, 7.037, 13.876], [-11.1, 8.402, 14.161], [-2.426, 2.525, 14.222], [-8.971, 5.516, 14.398], [-6.585, 7.627, 14.398], [-4.795, 5.297, 14.43], [0.186, 4.433, 14.666], [-12.416, 6.126, 15.019], [-6.028, 3.11, 15.235], [-2.231, 4.812, 15.789], [-8.929, 7.71, 15.92], [-0.444, 2.216, 16.17], [-6.973, 5.438, 16.24], [-4.186, 9.575, 16.304], [2.41, 6.358, 16.316], [-8.108, 10.077, 16.347], [-4.174, 7.076, 16.349], [-1.425, 7.079, 16.421], [2.375, 3.837, 16.454], [-3.579, 2.2, 16.678], [-10.205, 5.285, 16.69], [-4.452, 4.533, 16.97], [-11.191, 7.534, 17.032], [-6.397, 8.374, 17.203], [0.155, 5.259, 17.227], [-8.709, 12.091, 17.916], [-2.126, 9.057, 17.914], [-1.766, 3.652, 18.064], [-8.275, 6.743, 18.186], [-2.721, 5.956, 18.535], [-9.295, 9.014, 18.575], [-5.903, 5.798, 18.554], [0.586, 2.726, 18.58], [-6.981, 10.405, 18.66], [-0.404, 7.334, 18.661], [-8.635, 4.292, 18.771], [-2.083, 1.205, 18.773], [-4.251, 7.923, 18.932], [2.298, 4.829, 18.98], [-3.991, 3.602, 19.388], [-10.564, 6.677, 19.426], [-0.002, 5.241, 20.06], [-6.561, 8.313, 20.048], [0.171, 0.878, 20.386], [-6.356, 3.987, 20.397], [-8.508, 10.723, 20.7], [-1.937, 7.642, 20.693], [0.735, 7.66, 20.802], [-5.827, 10.732, 20.8], [1.794, 3.03, 20.769], [-4.736, 6.14, 20.758], [-1.292, 2.876, 20.892], [-7.838, 5.97, 20.884], [-2.343, 5.125, 21.111], [-8.902, 8.213, 21.14], [2.467, 5.931, 21.557], [-4.075, 9.025, 21.541], [-4.213, 3.56, 22.192], [-10.777, 6.64, 22.194], [0.594, 4.362, 22.615], [-5.95, 7.452, 22.606], [-0.446, 6.616, 22.842], [-7.005, 9.697, 22.841], [-2.478, 1.845, 22.947], [-9.027, 4.929, 22.935], [-3.571, 6.43, 22.948], [-10.141, 9.52, 22.957], [-6.361, 4.946, 23.035], [0.182, 1.856, 23.045], [-1.934, 8.595, 23.3], [-8.499, 11.682, 23.295], [-1.732, 4.266, 23.696], [-8.284, 7.348, 23.689], [2.288, 5.911, 24.354], [-4.265, 8.993, 24.338], [-10.604, 7.739, 24.792], [-4.039, 4.656, 24.802], [-10.575, 5.204, 24.969], [-4.014, 2.118, 24.996], [-1.326, 2.168, 25.097], [-7.867, 5.238, 25.082], [-8.957, 9.888, 25.118], [-2.403, 6.8, 25.122], [1.023, 3.557, 25.219], [-5.527, 6.645, 25.204], [-0.006, 5.797, 25.512], [-6.565, 8.886, 25.502], [-12.72, 6.593, 25.854], [-6.15, 3.5, 25.863], [-1.893, 4.235, 26.544], [-8.456, 7.299, 26.496]]}, "structure_relaxed_in_r2scan": {"lattice_angstrom": [[4.37, 6.18, 0.0], [-13.11, 6.18, 0.0], [6.823, -2.036, 46.066]], "species": ["Si", "Si", "W", "W", "Si", "Si", "W", "W", "W", "W", "Si", "Si", "W", "W", "W", "W", "Si", "W", "W", "Si", "W", "W", "W", "Si", "Si", "Si", "W", "Si", "W", "W", "Al", "Sb", "Al", "Al", "Sb", "Sb", "Sb", "Al", "Al", "Sb", "Sb", "Sb", "Al", "Al", "Sb", "Al", "Al", "Sb", "Al", "Sb", "Al", "Sb", "Sb", "Al", "Sb", "Al", "Sb", "Al", "Sb", "Al", "Sb", "Al", "Al", "Al", "Al", "Al", "Sb", "Sb", "Sb", "Sb", "Al", "Al", "Al", "Al", "Sb", "Sb", "Sb", "Sb", "Al", "Al", "Al", "Al", "Sb", "Sb", "Sb", "Sb", "Al", "Al", "Al", "Al", "Sb", "Sb", "Sb", "Sb", "Al", "Al", "Al", "Al", "Sb", "Sb", "Sb", "Sb", "Al", "Al", "Al", "Al", "Sb", "Sb", "Sb", "Sb", "Al", "Al", "Sb", "Al", "Sb", "Sb", "Al", "Sb", "Sb", "Al", "Al", "Sb", "Sb", "Al", "Sb", "Al", "Al", "Al", "Sb", "Al", "Sb", "Sb", "Al", "Sb", "Sb", "Sb", "Sb", "Al", "Sb", "Al", "Al", "Al", "Al", "W", "W", "W", "W", "Si", "Si", "Si", "W", "Si", "W", "W", "W", "Si", "Si", "W", "W", "W", "W", "Si", "Si", "W", "W", "W", "W", "Si", "Si", "W", "W", "Si", "Si", "W", "W", "W", "W", "Si", "Si", "W", "W", "Si", "Si", "W", "W", "W", "W", "Si", "Si", "W", "W", "W", "W", "Si", "Si", "W", "W", "Si", "Si", "W", "W", "W", "W", "Si", "Si", "W", "W", "W", "W", "Si", "Si", "W", "W", "Si", "Si", "W", "W", "W", "W", "Si", "Si", "W", "W", "W", "W"], "cartesian_positions_angstrom": [[-3.945, 7.032, -19.102], [2.614, 3.98, -19.13], [1.533, 6.208, -19.002], [-5.026, 9.271, -18.972], [-6.995, 4.548, -18.814], [-0.407, 1.462, -18.815], [-8.092, 9.186, -18.729], [-1.524, 6.085, -18.682], [-4.375, 4.508, -18.704], [-10.881, 7.62, -18.679], [0.022, 8.172, -18.514], [-6.487, 11.271, -18.452], [0.287, 3.852, -18.114], [-6.272, 6.934, -18.028], [-2.359, 8.62, -17.391], [-8.875, 11.759, -17.394], [-2.128, 4.259, -17.084], [-8.612, 4.794, -16.935], [-2.033, 1.747, -16.923], [-8.622, 7.378, -16.929], [-10.149, 9.388, -16.629], [-3.654, 6.212, -16.539], [-6.928, 9.579, -16.534], [-6.044, 4.868, -16.529], [1.828, 5.385, -16.469], [-4.766, 8.419, -16.363], [-0.31, 6.551, -16.436], [0.539, 1.844, -16.467], [-4.331, 3.042, -16.113], [-10.846, 6.189, -16.121], [-2.0, 7.734, -14.8], [-8.472, 10.806, -14.595], [-2.06, 2.764, -14.427], [1.836, 2.942, -14.312], [-8.959, 5.106, -14.178], [-0.22, 4.788, -14.153], [-4.007, 4.878, -14.131], [-6.094, 9.179, -14.069], [-8.683, 12.25, -12.108], [-2.188, 7.794, -12.082], [-2.14, 1.437, -12.087], [-10.981, 7.792, -12.003], [-8.713, 6.393, -11.942], [-0.05, 6.198, -11.925], [-6.436, 7.722, -11.9], [-4.279, 6.171, -11.815], [-6.567, 3.158, -9.885], [-8.725, 10.769, -9.869], [-2.116, 2.983, -9.872], [-8.722, 4.729, -9.843], [2.151, 3.105, -9.8], [-0.018, 4.635, -9.778], [-4.299, 4.54, -9.757], [-6.489, 9.312, -9.781], [-2.191, 7.76, -7.692], [-8.728, 12.335, -7.672], [-10.922, 7.722, -7.638], [-4.341, 6.172, -7.636], [-2.17, 1.516, -7.641], [-0.017, 6.196, -7.628], [-6.521, 7.728, -7.632], [-8.719, 6.204, -7.629], [-6.555, 9.27, -5.463], [-6.555, 3.09, -5.463], [-10.925, 9.27, -5.463], [-2.185, 3.09, -5.463], [-8.74, 4.635, -5.463], [-4.37, 4.635, -5.463], [-8.74, 10.816, -5.463], [0.0, 4.635, -5.463], [-8.74, 6.18, -3.278], [-4.37, 6.18, -3.278], [0.0, 0.0, -3.278], [0.0, 6.18, -3.278], [-6.555, 7.725, -3.278], [-2.185, 7.725, -3.278], [-10.925, 7.725, -3.278], [-2.185, 1.545, -3.278], [-6.555, 9.27, -1.092], [-6.555, 3.09, -1.092], [-10.925, 9.27, -1.092], [-2.185, 3.09, -1.092], [-8.74, 4.635, -1.092], [-4.37, 4.635, -1.092], [-8.74, 10.816, -1.092], [0.0, 4.635, -1.092], [-8.74, 6.18, 1.092], [-4.37, 6.18, 1.092], [0.0, 0.0, 1.092], [0.0, 6.18, 1.092], [-6.555, 7.725, 1.092], [-2.185, 7.725, 1.092], [-10.925, 7.725, 1.092], [-2.185, 1.545, 1.092], [-6.555, 9.27, 3.278], [-6.555, 3.09, 3.278], [2.185, 3.09, 3.278], [-2.185, 3.09, 3.278], [-8.74, 4.635, 3.278], [-4.37, 4.635, 3.278], [-8.74, 10.816, 3.278], [0.0, 4.635, 3.278], [-8.74, 6.18, 5.463], [-4.37, 6.18, 5.463], [0.0, 0.0, 5.463], [0.0, 6.18, 5.463], [-6.555, 7.725, 5.463], [-2.185, 7.725, 5.463], [-10.925, 7.725, 5.463], [-2.185, 1.545, 5.463], [-2.216, 9.271, 7.62], [-2.158, 3.094, 7.632], [-4.384, 4.6, 7.623], [-10.897, 9.277, 7.638], [-8.768, 4.619, 7.646], [0.022, 4.646, 7.662], [-6.596, 9.264, 7.657], [-8.732, 10.857, 7.698], [-2.262, 7.66, 9.744], [-4.478, 6.165, 9.772], [0.006, 6.27, 9.794], [-2.12, 1.519, 9.782], [-10.874, 7.737, 9.821], [-8.764, 6.121, 9.85], [-6.632, 7.714, 9.859], [-13.029, 6.149, 9.972], [-2.159, 3.275, 11.751], [2.288, 3.366, 11.774], [-4.528, 4.538, 11.885], [-2.273, 9.083, 11.967], [0.057, 4.767, 11.979], [-8.786, 4.504, 12.026], [-6.644, 9.231, 12.064], [-8.637, 11.018, 12.34], [-2.546, 7.044, 13.844], [-11.023, 8.419, 14.185], [-2.426, 2.489, 14.249], [-9.077, 5.547, 14.436], [-6.533, 7.616, 14.407], [-4.743, 5.326, 14.434], [0.258, 4.444, 14.678], [-12.515, 6.062, 15.128], [-6.073, 3.093, 15.257], [-2.166, 4.785, 15.766], [-8.838, 7.733, 15.934], [-0.332, 2.215, 16.138], [-6.946, 5.457, 16.188], [-4.174, 9.634, 16.246], [2.475, 6.375, 16.287], [-8.06, 10.104, 16.386], [-4.089, 7.162, 16.314], [-1.402, 7.061, 16.406], [2.453, 3.885, 16.398], [-3.595, 2.186, 16.689], [-10.23, 5.266, 16.735], [-4.392, 4.554, 16.944], [-11.125, 7.558, 17.023], [-6.353, 8.402, 17.212], [0.189, 5.244, 17.24], [-8.674, 12.098, 18.066], [-2.068, 9.098, 17.928], [-1.758, 3.642, 18.028], [-8.267, 6.736, 18.175], [-2.693, 5.948, 18.535], [-9.264, 9.02, 18.59], [-5.898, 5.797, 18.502], [0.575, 2.718, 18.555], [-6.981, 10.384, 18.678], [-0.405, 7.315, 18.651], [-8.593, 4.281, 18.807], [-2.06, 1.206, 18.779], [-4.222, 7.925, 18.903], [2.299, 4.813, 18.946], [-3.942, 3.606, 19.4], [-10.521, 6.683, 19.436], [0.026, 5.247, 20.101], [-6.539, 8.307, 20.073], [0.218, 0.916, 20.437], [-6.311, 4.025, 20.405], [-8.484, 10.753, 20.74], [-1.943, 7.683, 20.699], [0.749, 7.668, 20.802], [-5.816, 10.742, 20.813], [1.824, 3.041, 20.747], [-4.726, 6.159, 20.726], [-1.257, 2.909, 20.919], [-7.814, 5.99, 20.89], [-2.336, 5.147, 21.096], [-8.887, 8.23, 21.136], [2.492, 5.953, 21.561], [-4.06, 9.046, 21.54], [-4.209, 3.574, 22.203], [-10.779, 6.657, 22.224], [0.614, 4.36, 22.605], [-5.924, 7.451, 22.608], [-0.458, 6.608, 22.842], [-7.009, 9.677, 22.851], [-2.473, 1.853, 22.95], [-9.025, 4.947, 22.945], [-3.564, 6.44, 22.932], [-10.129, 9.523, 22.956], [-6.328, 4.948, 23.061], [0.207, 1.856, 23.089], [-1.954, 8.594, 23.291], [-8.512, 11.673, 23.318], [-1.718, 4.283, 23.695], [-8.26, 7.368, 23.687], [2.246, 5.901, 24.34], [-4.306, 8.999, 24.327], [-10.623, 7.757, 24.777], [-4.066, 4.679, 24.776], [-10.619, 5.225, 24.962], [-4.052, 2.138, 24.966], [-1.352, 2.156, 25.104], [-7.881, 5.247, 25.086], [-8.97, 9.9, 25.151], [-2.426, 6.822, 25.122], [1.001, 3.589, 25.215], [-5.538, 6.687, 25.216], [-0.05, 5.816, 25.509], [-6.6, 8.908, 25.525], [-12.768, 6.581, 25.875], [-6.2, 3.488, 25.842], [-1.944, 4.23, 26.523], [-8.523, 7.284, 26.505]]}}, {"contact_face": "(110)", "contact_strains_percent": [4.9, 2.1], "area_angstrom2": 108.0, "formula": "Al55Sb52Si49W72", "electron_barrier_eV": 0.76, "hole_barrier_eV": 0.81, "interface_energy_J_per_m2": 1.61, "k_mesh": [4, 2, 1], "largest_force_eV_per_angstrom": 0.085, "relaxation_settled": true, "thickest_mixed_layer_angstrom": 0.0, "contact_atoms": 121, "contact_atoms_over_3.6_angstrom_from_the_semiconductors": 86, "structure_from_the_learned_potential": {"lattice_angstrom": [[4.37, 6.18, 0.0], [-13.11, 6.18, 0.0], [-4.112, 0.018, 45.468]], "species": ["W", "W", "W", "W", "W", "W", "Si", "Si", "W", "Si", "W", "W", "W", "W", "W", "Si", "Si", "Si", "Si", "Si", "Si", "W", "W", "W", "W", "W", "Si", "W", "Si", "Si", "Si", "Al", "Al", "Al", "Sb", "Sb", "Al", "Sb", "Sb", "Al", "Sb", "Sb", "Sb", "Al", "Al", "Al", "Sb", "Al", "Al", "Al", "Sb", "Al", "Sb", "Sb", "Al", "Sb", "Al", "Al", "Al", "Al", "Sb", "Sb", "Sb", "Sb", "Al", "Al", "Al", "Al", "Sb", "Sb", "Sb", "Sb", "Al", "Al", "Al", "Al", "Sb", "Sb", "Sb", "Sb", "Al", "Al", "Al", "Al", "Sb", "Sb", "Sb", "Sb", "Al", "Al", "Al", "Al", "Sb", "Sb", "Sb", "Sb", "Al", "Al", "Al", "Al", "Sb", "Sb", "Sb", "Sb", "Sb", "Al", "Al", "Al", "Al", "Sb", "Sb", "Sb", "Al", "Sb", "Sb", "Sb", "Al", "Al", "Sb", "Al", "Sb", "Al", "Al", "Al", "Al", "Sb", "Sb", "Sb", "Al", "Sb", "Al", "Sb", "Sb", "Al", "Sb", "Al", "Al", "Al", "Si", "Si", "Si", "W", "W", "W", "W", "W", "W", "Si", "Si", "Si", "Si", "Si", "Si", "W", "W", "W", "W", "W", "W", "Si", "Si", "Si", "W", "W", "W", "W", "W", "W", "W", "W", "W", "Si", "Si", "Si", "Si", "Si", "Si", "W", "W", "W", "W", "W", "W", "W", "W", "W", "Si", "Si", "Si", "W", "W", "W", "W", "W", "W", "Si", "Si", "Si", "Si", "Si", "Si", "W", "W", "W", "W", "W", "W", "Si", "Si", "Si", "W", "W", "W", "W", "W", "W", "W", "W", "W", "Si", "Si", "Si", "Si", "Si", "Si", "W", "W", "W"], "cartesian_positions_angstrom": [[-3.744, 8.603, -17.007], [-11.009, 6.387, -16.978], [-0.591, 7.602, -17.015], [2.27, 3.583, -16.969], [-7.755, 5.642, -16.961], [-0.868, 4.354, -16.965], [-2.885, 2.685, -16.136], [-5.764, 7.173, -16.045], [-3.134, 5.972, -16.081], [-8.748, 11.176, -16.001], [-0.276, 1.73, -16.014], [-8.436, 8.312, -15.988], [-5.263, 4.153, -15.892], [1.665, 6.14, -15.913], [-6.118, 9.957, -15.886], [-2.107, 8.115, -14.991], [-10.956, 8.082, -14.972], [-7.832, 4.025, -14.933], [-9.298, 6.146, -14.883], [-0.825, 5.963, -14.866], [0.47, 3.815, -14.729], [-2.22, 3.96, -14.195], [-6.844, 6.117, -14.091], [-10.168, 10.279, -14.078], [-4.433, 8.069, -14.096], [-11.717, 5.859, -14.067], [-1.059, 0.516, -14.02], [-4.189, 1.896, -14.05], [-4.218, 5.596, -13.886], [-7.813, 9.432, -13.846], [-5.571, 10.25, -13.356], [-5.855, 3.907, -13.134], [1.051, 5.667, -12.932], [-8.799, 6.09, -12.223], [-10.709, 8.02, -12.212], [-2.204, 2.027, -12.119], [-8.989, 11.461, -12.088], [-6.448, 7.958, -12.076], [-2.284, 7.826, -12.066], [-2.263, 5.138, -11.883], [-0.019, 4.793, -10.036], [-4.288, 4.708, -9.956], [-8.741, 4.727, -9.855], [-6.534, 3.191, -9.845], [2.019, 3.036, -9.828], [-6.512, 9.286, -9.697], [-8.816, 10.668, -9.621], [-2.147, 3.123, -9.639], [-4.306, 6.152, -7.69], [-0.037, 6.157, -7.705], [-2.167, 7.771, -7.684], [-8.75, 6.194, -7.636], [-10.962, 7.709, -7.642], [-6.515, 7.665, -7.61], [-8.742, 12.363, -7.586], [-2.191, 1.48, -7.59], [-6.555, 9.27, -5.463], [-6.555, 3.09, -5.463], [-10.925, 9.27, -5.463], [-2.185, 3.09, -5.463], [-8.74, 4.635, -5.463], [-4.37, 4.635, -5.463], [-8.74, 10.816, -5.463], [0.0, 4.635, -5.463], [-8.74, 6.18, -3.278], [-4.37, 6.18, -3.278], [0.0, 0.0, -3.278], [0.0, 6.18, -3.278], [-6.555, 7.725, -3.278], [-2.185, 7.725, -3.278], [-10.925, 7.725, -3.278], [-2.185, 1.545, -3.278], [-6.555, 9.27, -1.092], [-6.555, 3.09, -1.092], [-10.925, 9.27, -1.092], [-2.185, 3.09, -1.092], [-8.74, 4.635, -1.092], [-4.37, 4.635, -1.092], [-8.74, 10.816, -1.092], [0.0, 4.635, -1.092], [-8.74, 6.18, 1.092], [-4.37, 6.18, 1.092], [0.0, 0.0, 1.092], [0.0, 6.18, 1.092], [-6.555, 7.725, 1.092], [-2.185, 7.725, 1.092], [-10.925, 7.725, 1.092], [-2.185, 1.545, 1.092], [-6.555, 9.27, 3.278], [-6.555, 3.09, 3.278], [2.185, 3.09, 3.278], [-2.185, 3.09, 3.278], [-8.74, 4.635, 3.278], [-4.37, 4.635, 3.278], [-8.74, 10.816, 3.278], [0.0, 4.635, 3.278], [-8.74, 6.18, 5.463], [-4.37, 6.18, 5.463], [0.0, 0.0, 5.463], [0.0, 6.18, 5.463], [-6.555, 7.725, 5.463], [-2.185, 7.725, 5.463], [-10.925, 7.725, 5.463], [-2.185, 1.545, 5.463], [-8.738, 4.603, 7.616], [2.179, 3.109, 7.619], [-2.165, 9.274, 7.63], [-6.571, 9.269, 7.645], [-2.203, 3.088, 7.641], [-4.369, 4.658, 7.675], [-8.744, 10.826, 7.66], [-0.013, 4.627, 7.672], [-8.736, 6.19, 9.739], [-10.922, 7.708, 9.778], [-2.16, 7.702, 9.808], [-6.579, 7.726, 9.85], [-4.38, 6.209, 9.859], [4.347, 6.226, 9.814], [-2.246, 1.516, 9.818], [-0.031, 6.116, 9.898], [-8.745, 4.534, 11.823], [-10.89, 9.342, 11.861], [-6.462, 3.127, 11.915], [-2.183, 3.119, 11.932], [-6.628, 9.258, 12.034], [-4.322, 4.749, 12.107], [-8.726, 10.917, 12.014], [0.014, 4.644, 12.148], [3.357, 5.465, 14.424], [-1.862, 7.967, 14.294], [-8.662, 5.326, 14.309], [-10.652, 8.32, 14.337], [-2.2, 1.692, 14.311], [-4.204, 6.276, 14.427], [-6.108, 8.163, 14.457], [-1.283, 4.253, 14.574], [-11.592, 5.873, 15.327], [-5.191, 4.056, 15.435], [-3.102, 9.506, 16.137], [0.406, 4.984, 16.24], [-9.406, 6.842, 16.255], [0.38, 2.173, 16.283], [-7.042, 5.92, 16.276], [-2.195, 6.029, 16.298], [0.131, 7.843, 16.336], [-5.431, 10.352, 16.344], [2.852, 3.892, 16.437], [-7.816, 10.104, 17.033], [3.911, 6.073, 17.124], [-4.649, 6.112, 17.106], [-3.278, 3.915, 17.114], [-1.906, 1.887, 17.211], [-6.239, 8.122, 17.226], [-5.787, 3.759, 18.139], [-11.106, 6.266, 18.148], [-0.906, 4.12, 18.248], [-3.784, 8.295, 18.226], [1.515, 5.833, 18.266], [-8.682, 7.995, 18.277], [-8.415, 5.041, 18.255], [1.689, 2.9, 18.339], [-1.163, 7.072, 18.326], [-3.194, 5.588, 19.205], [-9.315, 10.593, 19.234], [-6.159, 9.836, 19.214], [-0.31, 1.453, 19.25], [-3.509, 2.354, 19.239], [-6.344, 6.411, 19.218], [1.01, 3.971, 20.574], [-1.905, 8.091, 20.555], [-9.137, 6.07, 20.519], [-1.66, 3.618, 20.573], [-4.563, 7.749, 20.523], [-7.453, 11.892, 20.523], [2.24, 6.375, 20.584], [-5.054, 4.308, 20.506], [-7.932, 8.472, 20.563], [-0.433, 6.041, 20.565], [-7.741, 3.972, 20.516], [-10.618, 8.114, 20.569], [-0.274, 1.498, 21.878], [-3.203, 5.615, 21.85], [-6.118, 9.785, 21.842], [-3.513, 2.326, 21.871], [-6.389, 6.441, 21.828], [-9.315, 10.588, 21.872], [-1.175, 7.065, 22.807], [-8.443, 5.017, 22.775], [1.757, 2.957, 22.824], [-0.909, 4.154, 22.903], [-3.829, 8.275, 22.86], [-11.096, 6.239, 22.885], [1.492, 5.856, 22.91], [-5.791, 3.804, 22.863], [-8.692, 7.938, 22.884], [-3.356, 3.975, 23.854], [-6.259, 8.115, 23.84], [3.945, 6.045, 23.878], [-1.892, 1.916, 23.873], [-4.805, 6.036, 23.845], [-7.708, 10.183, 23.859], [-2.372, 6.202, 24.832], [-5.267, 10.357, 24.834], [0.547, 2.104, 24.854], [0.04, 7.912, 24.832], [-7.254, 5.878, 24.8], [-10.15, 9.997, 24.856], [0.287, 5.002, 24.94], [-2.641, 9.152, 24.885], [-9.876, 7.078, 24.92], [-1.773, 3.574, 25.879], [-4.655, 7.692, 25.833], [-7.539, 11.818, 25.873], [-4.964, 4.37, 25.837], [-7.855, 8.568, 25.855], [2.337, 6.433, 25.881], [-0.428, 6.035, 27.193], [-7.712, 3.972, 27.154], [-10.624, 8.123, 27.161], [-3.128, 5.666, 27.183], [-5.973, 9.862, 27.226], [-0.2, 1.559, 27.189], [-3.603, 2.256, 27.168], [-6.47, 6.363, 27.095], [-9.417, 10.53, 27.224], [-1.905, 8.07, 27.1], [-9.13, 6.089, 27.18], [0.976, 3.962, 27.2]]}, "structure_relaxed_in_r2scan": {"lattice_angstrom": [[4.37, 6.18, 0.0], [-13.11, 6.18, 0.0], [-4.108, 0.014, 45.457]], "species": ["W", "W", "W", "W", "W", "W", "Si", "Si", "W", "Si", "W", "W", "W", "W", "W", "Si", "Si", "Si", "Si", "Si", "Si", "W", "W", "W", "W", "W", "Si", "W", "Si", "Si", "Si", "Al", "Al", "Al", "Sb", "Sb", "Al", "Sb", "Sb", "Al", "Sb", "Sb", "Sb", "Al", "Al", "Al", "Sb", "Al", "Al", "Al", "Sb", "Al", "Sb", "Sb", "Al", "Sb", "Al", "Al", "Al", "Al", "Sb", "Sb", "Sb", "Sb", "Al", "Al", "Al", "Al", "Sb", "Sb", "Sb", "Sb", "Al", "Al", "Al", "Al", "Sb", "Sb", "Sb", "Sb", "Al", "Al", "Al", "Al", "Sb", "Sb", "Sb", "Sb", "Al", "Al", "Al", "Al", "Sb", "Sb", "Sb", "Sb", "Al", "Al", "Al", "Al", "Sb", "Sb", "Sb", "Sb", "Sb", "Al", "Al", "Al", "Al", "Sb", "Sb", "Sb", "Al", "Sb", "Sb", "Sb", "Al", "Al", "Sb", "Al", "Sb", "Al", "Al", "Al", "Al", "Sb", "Sb", "Sb", "Al", "Sb", "Al", "Sb", "Sb", "Al", "Sb", "Al", "Al", "Al", "Si", "Si", "Si", "W", "W", "W", "W", "W", "W", "Si", "Si", "Si", "Si", "Si", "Si", "W", "W", "W", "W", "W", "W", "Si", "Si", "Si", "W", "W", "W", "W", "W", "W", "W", "W", "W", "Si", "Si", "Si", "Si", "Si", "Si", "W", "W", "W", "W", "W", "W", "W", "W", "W", "Si", "Si", "Si", "W", "W", "W", "W", "W", "W", "Si", "Si", "Si", "Si", "Si", "Si", "W", "W", "W", "W", "W", "W", "Si", "Si", "Si", "W", "W", "W", "W", "W", "W", "W", "W", "W", "Si", "Si", "Si", "Si", "Si", "Si", "W", "W", "W"], "cartesian_positions_angstrom": [[-3.708, 8.668, -17.022], [-10.985, 6.432, -16.992], [-0.622, 7.56, -17.006], [2.253, 3.529, -16.98], [-7.716, 5.67, -16.976], [-0.881, 4.336, -16.956], [-2.875, 2.619, -16.098], [-5.781, 7.269, -16.02], [-3.131, 6.069, -16.108], [-8.751, 11.18, -15.997], [-0.271, 1.678, -16.004], [-8.443, 8.358, -15.971], [-5.261, 4.099, -15.914], [1.712, 6.152, -15.886], [-6.132, 9.966, -15.872], [-2.118, 8.144, -14.961], [-10.958, 8.076, -14.966], [-7.841, 4.058, -14.954], [-9.314, 6.148, -14.926], [-0.835, 5.965, -14.824], [0.456, 3.818, -14.752], [-2.293, 4.029, -14.225], [-6.882, 6.155, -14.118], [-10.151, 10.236, -14.081], [-4.424, 8.127, -14.079], [-11.711, 5.884, -14.064], [-1.03, 0.471, -13.963], [-4.24, 1.898, -14.04], [-4.254, 5.629, -13.935], [-7.786, 9.424, -13.831], [-5.569, 10.264, -13.343], [-5.907, 3.981, -13.158], [1.062, 5.689, -12.973], [-8.78, 6.052, -12.245], [-10.707, 7.977, -12.213], [-2.184, 2.098, -12.2], [-8.866, 11.318, -12.107], [-6.37, 7.941, -12.062], [-2.28, 7.869, -12.062], [-2.357, 5.187, -11.926], [-0.021, 4.787, -10.069], [-4.3, 4.734, -9.944], [-8.736, 4.728, -9.846], [-6.534, 3.175, -9.827], [2.002, 3.006, -9.845], [-6.509, 9.288, -9.706], [-8.831, 10.634, -9.613], [-2.152, 3.126, -9.684], [-4.295, 6.161, -7.674], [-0.023, 6.141, -7.721], [-2.152, 7.761, -7.659], [-8.745, 6.199, -7.635], [-10.96, 7.708, -7.632], [-6.508, 7.671, -7.606], [-8.75, 12.365, -7.599], [-2.197, 1.498, -7.606], [-6.555, 9.27, -5.463], [-6.555, 3.09, -5.463], [-10.925, 9.27, -5.463], [-2.185, 3.09, -5.463], [-8.74, 4.635, -5.463], [-4.37, 4.635, -5.463], [-8.74, 10.816, -5.463], [0.0, 4.635, -5.463], [-8.74, 6.18, -3.278], [-4.37, 6.18, -3.278], [0.0, 0.0, -3.278], [0.0, 6.18, -3.278], [-6.555, 7.725, -3.278], [-2.185, 7.725, -3.278], [-10.925, 7.725, -3.278], [-2.185, 1.545, -3.278], [-6.555, 9.27, -1.092], [-6.555, 3.09, -1.092], [-10.925, 9.27, -1.092], [-2.185, 3.09, -1.092], [-8.74, 4.635, -1.092], [-4.37, 4.635, -1.092], [-8.74, 10.816, -1.092], [0.0, 4.635, -1.092], [-8.74, 6.18, 1.092], [-4.37, 6.18, 1.092], [0.0, 0.0, 1.092], [0.0, 6.18, 1.092], [-6.555, 7.725, 1.092], [-2.185, 7.725, 1.092], [-10.925, 7.725, 1.092], [-2.185, 1.545, 1.092], [-6.555, 9.27, 3.278], [-6.555, 3.09, 3.278], [2.185, 3.09, 3.278], [-2.185, 3.09, 3.278], [-8.74, 4.635, 3.278], [-4.37, 4.635, 3.278], [-8.74, 10.816, 3.278], [0.0, 4.635, 3.278], [-8.74, 6.18, 5.463], [-4.37, 6.18, 5.463], [0.0, 0.0, 5.463], [0.0, 6.18, 5.463], [-6.555, 7.725, 5.463], [-2.185, 7.725, 5.463], [-10.925, 7.725, 5.463], [-2.185, 1.545, 5.463], [-8.74, 4.616, 7.627], [2.186, 3.098, 7.636], [-2.17, 9.271, 7.642], [-6.568, 9.266, 7.653], [-2.201, 3.08, 7.644], [-4.368, 4.653, 7.663], [-8.738, 10.826, 7.654], [-0.012, 4.62, 7.659], [-8.738, 6.191, 9.772], [-10.919, 7.723, 9.806], [-2.159, 7.701, 9.811], [-6.578, 7.73, 9.852], [-4.379, 6.206, 9.853], [4.365, 6.209, 9.828], [-2.235, 1.491, 9.793], [-0.031, 6.105, 9.89], [-8.75, 4.52, 11.848], [-10.907, 9.36, 11.9], [-6.46, 3.116, 11.935], [-2.181, 3.097, 11.905], [-6.642, 9.25, 12.058], [-4.326, 4.743, 12.093], [-8.739, 10.94, 12.058], [-0.015, 4.659, 12.154], [3.413, 5.568, 14.524], [-1.832, 7.962, 14.3], [-8.621, 5.258, 14.335], [-10.651, 8.344, 14.375], [-2.214, 1.754, 14.309], [-4.18, 6.264, 14.444], [-6.103, 8.124, 14.462], [-1.28, 4.273, 14.638], [-11.542, 5.85, 15.346], [-5.181, 4.066, 15.426], [-3.071, 9.503, 16.122], [0.418, 4.922, 16.281], [-9.404, 6.832, 16.232], [0.356, 2.078, 16.243], [-7.036, 5.938, 16.264], [-2.225, 6.052, 16.302], [0.141, 7.892, 16.331], [-5.412, 10.297, 16.36], [2.876, 3.914, 16.446], [-7.815, 10.096, 17.034], [3.897, 6.046, 17.135], [-4.656, 6.114, 17.108], [-3.275, 3.937, 17.093], [-1.919, 1.878, 17.185], [-6.243, 8.108, 17.213], [-5.795, 3.744, 18.124], [-11.093, 6.285, 18.119], [-0.926, 4.1, 18.256], [-3.805, 8.33, 18.228], [1.471, 5.855, 18.28], [-8.674, 7.964, 18.266], [-8.389, 5.033, 18.244], [1.668, 2.876, 18.293], [-1.183, 7.097, 18.309], [-3.231, 5.601, 19.203], [-9.294, 10.594, 19.24], [-6.145, 9.818, 19.213], [-0.351, 1.436, 19.247], [-3.486, 2.375, 19.244], [-6.326, 6.431, 19.215], [1.027, 3.974, 20.545], [-1.884, 8.104, 20.56], [-9.13, 6.066, 20.52], [-1.656, 3.61, 20.567], [-4.547, 7.714, 20.53], [-7.437, 11.884, 20.495], [2.234, 6.391, 20.578], [-5.062, 4.326, 20.495], [-7.942, 8.49, 20.555], [-0.446, 6.029, 20.543], [-7.744, 3.962, 20.525], [-10.629, 8.099, 20.549], [-0.254, 1.535, 21.869], [-3.19, 5.633, 21.858], [-6.1, 9.787, 21.849], [-3.524, 2.304, 21.866], [-6.425, 6.416, 21.842], [-9.316, 10.575, 21.861], [-1.17, 7.056, 22.798], [-8.455, 5.009, 22.773], [1.764, 2.961, 22.805], [-0.894, 4.17, 22.88], [-3.816, 8.283, 22.857], [-11.09, 6.218, 22.863], [1.483, 5.84, 22.885], [-5.795, 3.807, 22.854], [-8.716, 7.933, 22.862], [-3.348, 3.97, 23.849], [-6.262, 8.103, 23.838], [3.944, 6.051, 23.854], [-1.888, 1.915, 23.86], [-4.799, 6.033, 23.842], [-7.714, 10.168, 23.852], [-2.353, 6.2, 24.836], [-5.262, 10.341, 24.836], [0.565, 2.107, 24.846], [0.033, 7.9, 24.826], [-7.278, 5.871, 24.799], [-10.163, 9.994, 24.844], [0.29, 5.012, 24.926], [-2.662, 9.208, 24.889], [-9.865, 7.026, 24.912], [-1.721, 3.585, 25.85], [-4.624, 7.687, 25.827], [-7.555, 11.829, 25.85], [-4.952, 4.361, 25.837], [-7.878, 8.545, 25.836], [2.313, 6.42, 25.849], [-0.419, 6.037, 27.183], [-7.713, 3.961, 27.188], [-10.604, 8.137, 27.122], [-3.107, 5.641, 27.198], [-5.962, 9.866, 27.196], [-0.182, 1.558, 27.179], [-3.62, 2.278, 27.154], [-6.447, 6.328, 27.07], [-9.427, 10.558, 27.216], [-1.916, 8.062, 27.082], [-9.112, 6.099, 27.21], [0.989, 3.969, 27.174]]}}], "notes_on_the_results": {"notes": ["the search could add or remove atoms at the chemical potentials given, as if from a reservoir, and the interface energy includes what that gained; had the two crystals been their only source, with pure elements left over, the same cells would give 1.56 J/m², or less if those elements reacted in turn"]}, "run_times": ["structure search with the learned potential PET-MAD, 2 runs (225 to 228 atoms): 1,440 to 1,464 s each on 16 vCPUs (AMD EPYC).", "r²SCAN relaxation in our DFT code, 2 runs (225 to 228 atoms): 217 to 676 s each on 60 vCPUs (AMD EPYC).", "r²SCAN single point in our DFT code (225 atoms): 1,299 s on 60 vCPUs (AMD EPYC).", "r²SCAN single point in our DFT code (228 atoms): 204 s on 60 vCPUs (AMD EPYC)."]}